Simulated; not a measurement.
{"formula": "MgSb2O4", "space_group": "P4_2/mbc", "property": "self-trapping of a carrier as a small polaron", "of": {"carrier": "electron"}, "method": {"name": "r²SCAN supercell at one k-point, searched from several distortions in PBEsol, with the carrier's self-interaction avoided by taking its energy from an orbital of the distorted, neutral cell and its forces from a run with a twentieth of it", "program": "VASP 6.6.1, with our DFT code for the permittivities", "known_error": "In 34 cases in oxides and halides, of which only three were free holes, it agreed with measurement on whether a carrier traps itself."}, "notes": ["A starting distortion around a single atom was calculated for Sb, and for no other element.", "The values leave out spin–orbit coupling.", "The remaining notes are on the crystal's structure and ground state.", "The gap in r²SCAN is typically 20 to 30% too narrow, by our tests."], "values": {"trapping_energy_eV": 0.0}, "structure": {"cell": {"a": 8.506, "c": 5.957}, "sites": [["Mg", "4d", 0, 0.5, 0.25], ["Sb", "8h", 0.1651, 0.1751, 0], ["O", "8g", 0.1773, 0.6773, 0.25], ["O", "8h", 0.1341, 0.4002, 0]], "relaxed_in": "r²SCAN", "starting_structure": "a calculated one from the Materials Project"}, "ground_state": {"method": "r²SCAN", "program": "our DFT code", "energy_above_hull_meV_per_atom": 0, "magnetic_order": "none"}, "notes_on_the_results": {"notes": ["The supercell has 56 atoms, and its images lie 10.4 Å apart. In that cell, at one mean-value k-point, away from Γ, VASP relaxed three starting distortions with PBEsol, in which none bound the electron, and then the likeliest of them with r²SCAN. In r²SCAN, at that k-point, the undistorted cell's lowest empty orbital is 63% on Sb and 36% on O, counting only what lies within spheres about the atoms, which would miss much of it if it is s-like.", "No self-trapped electron was found. From the likeliest starting structure it spread too far to count as localised in both functionals, even when the forces that it exerts on the atoms were artificially increased. So the trapping energy is given as 0. A large polaron, wider than the cell, isn't ruled out."]}, "run_times": {"this_property": ["Our DFT code, r²SCAN single point (28 atoms, 24 k-points): 15 s on 4 vCPUs (Intel Xeon Platinum 8175M).", "Our DFT code, r²SCAN DFPT Γ-point phonons, permittivity and Born charges with their ground state (28 atoms, 54 k-points, further k-points of its own for the field's response): 5.7 min on 4 vCPUs (AMD EPYC 9R45)."]}}